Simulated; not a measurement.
{"formula": "VFe4", "space_group": "I4/m", "property": "electric field gradients and quadrupole couplings", "method": {"name": "r²SCAN", "program": "dft", "known_error": "In our tests on 74 crystals, none a known magnet or with a U, 83 quadrupole couplings lay typically 10% from the measured ones, but small ones can be far off, and in four salts with nearly degenerate d orbitals Fe's Mössbauer splittings were mostly 1.6 to 3 times too large."}, "notes": ["The gradients are for atoms at rest. Vzz is the tensor's principal value of largest size. A coupling is the size of eQVzz/h, for the isotope's tabulated quadrupole moment Q (Stone, IAEA, INDC(NDS)-0833, 2021).", "The gradients are those of the magnetic state, whose order, uneven filling of the orbitals or slight distortion can give a site a gradient or an asymmetry that the structure's symmetry forbids. Where it makes a site's atoms differ, the largest is given. An NQR line leaves out the hyperfine field of that order, which would split it.", "The remaining notes are on the crystal's structure and ground state.", "r²SCAN puts the magnetic metals Cr, Fe and Co too low in energy beside many of their compounds, so one that has been made can seem unstable, most of all where that element is among its competing phases.", "r²SCAN can give a metal moments that are too large, or that the real one lacks, and can choose the wrong order."], "caution": "Some of these results are doubtful; see the notes after them.", "values": {"sites": {"V": {"Vzz_1e21_V_per_m2": 0.84, "asymmetry": 0.0, "Vzz_axis": "along c", "isotope": "51V", "quadrupole_coupling_size_MHz": 1.05, "highest_NQR_line_MHz": 0.226}, "Fe": {"Vzz_1e21_V_per_m2": 1.83, "asymmetry": 0.88}}}, "structure": {"cell": {"a": 6.412, "c": 2.909}, "sites": [["V", "2a", 0, 0, 0], ["Fe", "8h", 0.1976, 0.3996, 0]], "relaxed_in": "r²SCAN", "starting_structure": "a calculated one from the Alexandria database"}, "ground_state": {"method": "r²SCAN", "program": "dft", "energy_above_hull_meV_per_atom": 9, "magnetic_order": "ferrimagnetic"}, "notes_on_the_results": {"notes": ["By Löwdin's projections, V's d orbitals hold 3.95 electrons, and dxy + dx²−y² − (dxz + dyz)/2 − dz² is 0.00, with z along the axis of Vzz. These counts move charge from anions to cations, so they compare only between sites with like neighbours, and to about 0.03 electron. A positive imbalance makes Vzz more positive, but uneven p orbitals, which aren't counted, often outweigh it.", "At Fe, a coarser mesh of k-points may change the gradient by up to a quarter, or by 0.04 × 10²¹ V/m² where it is small.", "Where the asymmetry is near 1, Vzz's sign and axis say little."]}, "run_times": {"this_property": ["r²SCAN single point with electric field gradients, 2 runs (5 atoms, spin-polarised): 46 s (3,000 k-points) and 73 s (6,591 k-points) on 16 vCPUs (AMD EPYC).", "r²SCAN single point (5 atoms, 1,536 k-points, spin-polarised): 60 s on 4 vCPUs (AMD EPYC).", "Together these used 36 vCPU-minutes."]}}